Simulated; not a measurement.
{"subject": "GaP with Mg on 1.56% of the Ga sites (3.9×10²⁰ cm⁻³)", "series": ["Dopants on 1.56% of the Ga sites of GaP (3.9×10²⁰ cm⁻³)", "Mg on Ga in GaP"], "host": {"name": "GaP", "space_group": "F-43m", "conventional_vectors_ang": {"a": [5.452, 0.0, 0.0], "b": [0.0, 5.452, 0.0], "c": [0.0, 0.0, 5.452]}, "about": "Its lattice was relaxed beforehand in our DFT code, with r²SCAN.", "conduction_edge_at": "0.86 of the way from Γ to X", "valence_edge_at": "Γ"}, "cell": {"about": "One neutral dopant in a periodic cell with the undoped lattice, so the dopants form an ordered array, all of them substitutional, with no pairs, clusters or compensating defects. It doesn't show whether so much can be dissolved, or how much of it would be active in a real sample. In particular, one neutral dopant can't form a negative DX centre by taking another's electron.", "formula": "Ga63P64Mg", "nearest_dopants_apart_ang": 15.4, "vectors_ang": [[0.0, 10.904, 10.904], [10.904, 0.0, 10.904], [10.904, 10.904, 0.0]]}, "structure": {"method": "r²SCAN in VASP 6.6.1 (our patched build), on a k-mesh of 3×3×3, through Γ, with our own optimiser. PBEsol first relaxed 6 starts with no symmetry in a cell of 64 atoms: the dopant on its site, with its neighbours moved out or in, with a bond broken in either of two ways, and shaken. r²SCAN then relaxed the lowest few there, each with the symmetry that it nearly had, and the best once more with no symmetry and a bond stretched. The lowest, and up to three others that might be lower at this concentration, were then relaxed in this cell. A form with less symmetry is taken only if it's lower by about 0.03 eV. In r²SCAN, a dopant whose valence differs from the replaced atom's began with a moment, and unless one is given lost it, or was lower without it. A hybrid's own relaxation, which wasn't run, might trap a carrier that this leaves free.", "site": "Ga site, beside 4 P", "point_group": "-43m", "keeps_the_site's_symmetry": true, "dopant's_move_ang": 0.0, "bonds_ang": ["P 2.456", "P 2.456", "P 2.456", "P 2.456"], "the_replaced_atom's_bonds_ang": ["P 2.361", "P 2.361", "P 2.361", "P 2.361"], "atoms_near_the_dopant_ang": ["Mg 0.000 0.000 0.000", "P -1.418 -1.418 1.418", "P 1.418 1.418 1.418", "P -1.418 1.418 -1.418", "P 1.418 -1.418 -1.418", "Ga 2.732 2.732 0.022", "Ga -2.732 -2.732 0.022", "Ga 2.732 0.022 2.732", "Ga -0.022 -2.732 2.732", "Ga -2.732 0.022 -2.732", "Ga -0.022 2.732 -2.732", "Ga 0.022 2.732 2.732", "Ga -2.732 -0.022 2.732", "Ga -2.732 2.732 -0.022", "Ga 0.022 -2.732 -2.732", "Ga 2.732 -0.022 -2.732", "Ga 2.732 -2.732 -0.022"]}, "lattice_strain": {"method": "r²SCAN in VASP 6.6.1 (our patched build): the doped cell's stress, less the undoped cell's and corrected for the plane waves' cutoff and the forces left on its atoms, over the host's stiffness. This is the strain that would free the cell, to first order, averaged over the dopant's orientations. It includes the free carriers' own effect. The bands below are at the undoped lattice, and the gap's further change is the undoped host's under this strain, in r²SCAN.", "known_error": "Against measured lattices, for 17 dopants in Si, Ge, diamond, GaAs, GaSb and two oxides, the median error in the strain over the dopants' density was 0.25 Å³, or 9%, with every sign right, which passed our check. In those oxides, Nb's in SrTiO₃ was 1% too large, and Sn's in In₂O₃ 37% too small. It has no layered host.", "mean_linear_strain_percent": 0.088, "linear_strain_over_the_dopants'_density_ang3": 2.29, "gap's_further_change_eV": 0.004}, "bands": {"method": "Each method is a self-consistent run in VASP 6.6.1 (our patched build) on the structure above, with a Gaussian smearing of 0.08 eV and no spin–orbit coupling. Our own script unfolds its orbitals by projecting them on the host's Bloch states. A doped cell's band edge is where most of the weight of the host's edge state has gone, so the dopant's own states may lie in the gap beyond it. Where the dopant splits degenerate states, an edge or valley is the mean of those that fold onto one k-point of the cell. Changes are from the same cell with no dopant, and an edge's own shift is against the mean potential at the cores of the host's atoms beyond the dopant's neighbours. A share on an atom is that of the weight within all the atoms' spheres. Carriers count as free where over half of their orbital (or 35%, if that gives a whole number of them) lies on the host's few states nearest the edge, or nearly all on its nearest dozen, and the edge itself holds some. Two filled orbitals that share one such state evenly count as one. The plane waves reach 430 eV, with the PAW files Ga_d_GW, Mg_GW and P_GW. The undoped host's Fermi surface for that many carriers comes from fine k-meshes of its primitive cell, in the same method, at 0 K, and gives the rigid bands' values. The unfolded band's shift and slope at 4 pairs of k-points then give the values with the dopant, and those with the same carriers in a uniform background in its place. Those points lie away from the array's Bragg planes, on HSE06's surface for the nearest of 0.5, 1, 2 or 3 carriers in the cell. An ordered array also slows an orbital just by mixing in the host's states that it folds nearby, as a random alloy wouldn't. So the slope is divided by that which the same mixture of up to 14 of the nearest would have in the rigid bands. The Fermi level and the edges keep the array's repulsion between those states, except among nearly level ones, whose mean is taken. The optical mass is ne²/ε₀ωp², with ωp unscreened, so a measured plasma edge lies lower by about √ε∞. It has no enhancement by phonons. None of these functionals has the carriers' dynamical screening, which narrows a real doped crystal's gap, and only the hybrid has part of their exchange. The array folds host states near the valence edge onto each other, and the dopant's self-consistent potential mixes them. The scattering potential is the root-mean-square matrix element between those that first become nearly level, about 0.20 eV from the edge and 0.50 Å⁻¹ apart, times the cell's volume. Where a second band is nearly level at the same wavevector, the mean includes the element with it too, which may be zero by symmetry. In the Born approximation the rate of scattering between them goes as its square. It isn't a mobility, and says nothing of scattering between other states. It's left out where the dopant mixes them strongly with further levels.", "known_error": "The masses missed our check against measured plasma energies: for 10 pairs of host and dopant, HSE06's median error was 32%, and the meta-GGAs' 19 to 34%. In HSE06, Mo in In₂O₃ got no mass, and counts as a miss. P in Ge was within 1%, Sn in In₂O₃ about 10% too light, C in GaAs 45% too heavy, and Nb in SrTiO₃ 65% too light. Two labs' masses for Al in ZnO themselves differ by a factor of 1.8. The rise of the absorption edge, or of the Fermi level over the valence edge, missed our check: for 10 donors in oxides and GaN, HSE06's was always above the measured one, by a median of 0.24 eV, or 82%, and the meta-GGAs' by 0.23 to 0.29 eV. It had the right order in 39 of the 41 pairs of one lab's samples that differ by over 0.05 eV. The gap's narrowing by carriers missed our check: for Si in β-Ga₂O₃ and Zn in GaAs, HSE06 gave only about 12% of that inferred from measurements, and the meta-GGAs about 5%. In our tests on F in ZnO and Al in Si, a cutoff of 620 eV with finer grids moved the meta-GGAs' change of gap, Fermi level and mass by at most 1%. For Al in 54 atoms of Si, a finer k-mesh moved HSE06's by 3%, 1% and under 1%. The array's shape matters. For 147 dopants in two shapes of cell, scaled to one concentration, r²SCAN's change of gap differed by a median of 0.012 eV (28% of it), and for one in ten by over 0.04 eV, or more than its own size. Between two shapes of cell, for 120 donors and acceptors in r²SCAN, the dopant's effect on the Fermi level differed by a median of 0.006 eV (2% of its depth), and for one in ten by over 0.04 eV (9%). Its effect on the mass differed by under 4% of the mass for nine in ten.", "r²SCAN, a meta-GGA": {"k_mesh": "3×3×3, through Γ", "spin": "It was run without spin.", "outcome": "Each dopant gives 1 free hole to the host's valence band, or 3.9×10²⁰ cm⁻³.", "undoped_gap_eV": 1.851, "gap_change_eV": -0.015, "conduction_edge": {"shift_eV": 0.028, "weight_kept_percent": 99, "on_the_dopant_percent": 0.1}, "valence_edge": {"shift_eV": 0.043, "weight_kept_percent": 96, "on_the_dopant_percent": 0.3}, "next_valleys": [{"band": "conduction", "at": "L", "from_the_edge_when_undoped_eV": 0.184, "change_eV": -0.001}, {"band": "conduction", "at": "Γ", "from_the_edge_when_undoped_eV": 0.486, "change_eV": -0.006}], "free_holes": {"with_the_dopant": {"fermi_level_below_the_valence_edge_eV": 0.13, "fermi_level_below_the_conduction_edge_eV": 1.966, "optical_mass_in_electron_masses": 0.456, "unscreened_plasma_energy_eV": 1.08}, "undoped_in_a_uniform_background": {"gap_change_eV": 0.012, "fermi_level_below_the_valence_edge_eV": 0.137, "optical_mass_in_electron_masses": 0.433, "unscreened_plasma_energy_eV": 1.11}, "undoped_with_rigid_bands": {"fermi_level_below_the_valence_edge_eV": 0.137, "optical_mass_in_electron_masses": 0.432, "unscreened_plasma_energy_eV": 1.11, "states_at_the_fermi_level_per_eV_cm3": 4.3e+21}, "rigid_bands'_change_with_spin_orbit_coupling": {"fermi_level's_depth_eV": 0.026, "optical_mass_percent": 8}}, "band_at_the_fermi_surface": {"slope_over_the_undoped_band's": 0.95, "at_each_pair_of_k_points": [0.95, 0.94, 0.95, 0.95], "with_only_the_seven_nearest_put_down_to_the_array": 0.95, "with_the_array's_own_slowing": 0.92, "weight_kept_percent": 93, "on_the_dopant_percent": 0.5, "on_the_replaced_atom_when_undoped_percent": 0.4}, "scattering_potential_for_holes_eV_ang3": 33.0}, "TASK, a meta-GGA made for band gaps": {"k_mesh": "3×3×3, through Γ", "spin": "It was run without spin.", "outcome": "Each dopant gives 1 free hole to the host's valence band, or 3.9×10²⁰ cm⁻³.", "undoped_gap_eV": 2.368, "gap_change_eV": -0.018, "conduction_edge": {"shift_eV": 0.029, "weight_kept_percent": 99, "on_the_dopant_percent": 0.1}, "valence_edge": {"shift_eV": 0.046, "weight_kept_percent": 96, "on_the_dopant_percent": 0.3}, "next_valleys": [{"band": "conduction", "at": "L", "from_the_edge_when_undoped_eV": 0.232, "change_eV": -0.002}, {"band": "conduction", "at": "Γ", "from_the_edge_when_undoped_eV": 0.797, "change_eV": -0.025}], "free_holes": {"with_the_dopant": {"fermi_level_below_the_valence_edge_eV": 0.138, "fermi_level_below_the_conduction_edge_eV": 2.488, "optical_mass_in_electron_masses": 0.44, "unscreened_plasma_energy_eV": 1.1}, "undoped_in_a_uniform_background": {"gap_change_eV": 0.012, "fermi_level_below_the_valence_edge_eV": 0.145, "optical_mass_in_electron_masses": 0.416, "unscreened_plasma_energy_eV": 1.13}, "undoped_with_rigid_bands": {"fermi_level_below_the_valence_edge_eV": 0.145, "optical_mass_in_electron_masses": 0.415, "unscreened_plasma_energy_eV": 1.13, "states_at_the_fermi_level_per_eV_cm3": 4e+21}}, "band_at_the_fermi_surface": {"slope_over_the_undoped_band's": 0.94, "at_each_pair_of_k_points": [0.95, 0.94, 0.94, 0.95], "with_only_the_seven_nearest_put_down_to_the_array": 0.94, "with_the_array's_own_slowing": 0.92, "weight_kept_percent": 94, "on_the_dopant_percent": 0.4, "on_the_replaced_atom_when_undoped_percent": 0.4}, "scattering_potential_for_holes_eV_ang3": 31.0}, "LAK, a meta-GGA made for gaps and bonding": {"k_mesh": "3×3×3, through Γ", "spin": "It was run without spin.", "outcome": "Each dopant gives 1 free hole to the host's valence band, or 3.9×10²⁰ cm⁻³.", "undoped_gap_eV": 2.251, "gap_change_eV": -0.017, "conduction_edge": {"shift_eV": 0.029, "weight_kept_percent": 99, "on_the_dopant_percent": 0.1}, "valence_edge": {"shift_eV": 0.046, "weight_kept_percent": 96, "on_the_dopant_percent": 0.4}, "next_valleys": [{"band": "conduction", "at": "L", "from_the_edge_when_undoped_eV": 0.229, "change_eV": -0.002}, {"band": "conduction", "at": "Γ", "from_the_edge_when_undoped_eV": 0.66, "change_eV": -0.012}], "free_holes": {"with_the_dopant": {"fermi_level_below_the_valence_edge_eV": 0.124, "fermi_level_below_the_conduction_edge_eV": 2.358, "optical_mass_in_electron_masses": 0.494, "unscreened_plasma_energy_eV": 1.04}, "undoped_in_a_uniform_background": {"gap_change_eV": 0.011, "fermi_level_below_the_valence_edge_eV": 0.131, "optical_mass_in_electron_masses": 0.465, "unscreened_plasma_energy_eV": 1.07}, "undoped_with_rigid_bands": {"fermi_level_below_the_valence_edge_eV": 0.132, "optical_mass_in_electron_masses": 0.464, "unscreened_plasma_energy_eV": 1.07, "states_at_the_fermi_level_per_eV_cm3": 4.5e+21}}, "band_at_the_fermi_surface": {"slope_over_the_undoped_band's": 0.94, "at_each_pair_of_k_points": [0.94, 0.94, 0.94, 0.94], "with_only_the_seven_nearest_put_down_to_the_array": 0.94, "with_the_array's_own_slowing": 0.91, "weight_kept_percent": 92, "on_the_dopant_percent": 0.5, "mostly_in_its_shell": "p", "on_the_replaced_atom_when_undoped_percent": 0.4}, "scattering_potential_for_holes_eV_ang3": 32.0}, "no_result": {"HSE06": "It wasn't run in this cell."}, "agreement": "The methods agree on the number of free carriers. At the undoped lattice the gap narrows in r²SCAN, TASK and LAK. Against the rigid bands', the optical mass changes by no more than 8% in r²SCAN, TASK and LAK."}, "run_times": ["PBEsol relaxation of a doped cell in VASP, 6 runs (64 atoms): 212 to 532 s each on 8 vCPUs (AMD EPYC, Intel Xeon).", "r²SCAN relaxation of a doped cell in VASP, 3 runs (64 to 128 atoms): 811 to 4,419 s each on 32 vCPUs (AMD EPYC).", "r²SCAN bands of the doped cell in VASP (128 atoms): 4,283 s on 32 vCPUs (AMD EPYC).", "r²SCAN bands of the undoped cell in VASP (128 atoms): 4,149 s on 32 vCPUs (AMD EPYC).", "r²SCAN bands of the undoped cell with carriers in a uniform background in VASP (128 atoms): 3,104 s on 32 vCPUs (AMD EPYC).", "TASK bands of the doped cell in VASP (128 atoms): 3,395 s on 32 vCPUs (AMD EPYC).", "TASK bands of the undoped cell in VASP (128 atoms): 7,103 s on 32 vCPUs (AMD EPYC).", "TASK bands of the undoped cell with carriers in a uniform background in VASP (128 atoms): 4,589 s on 32 vCPUs (AMD EPYC).", "LAK bands of the doped cell in VASP (128 atoms): 3,957 s on 32 vCPUs (AMD EPYC).", "LAK bands of the undoped cell in VASP (128 atoms): 3,531 s on 32 vCPUs (Intel Xeon).", "LAK bands of the undoped cell with carriers in a uniform background in VASP (128 atoms): 3,713 s on 32 vCPUs (AMD EPYC).", "r²SCAN stress of the doped cell in VASP (128 atoms): 3,250 s on 32 vCPUs (Intel Xeon).", "r²SCAN stress of the undoped cell in VASP (128 atoms): 3,200 s on 32 vCPUs (Intel Xeon)."]}